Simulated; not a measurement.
{"formula": "Fe19Ge12", "space_group": "C2", "property": "magnetic ground state among collinear orders", "method": {"name": "r²SCAN", "program": "dft", "known_error": "On metals of V to Ni other than oxides and halides in our tests, it told rightly whether a magnet has a net moment or is an antiferromagnet in 82 of 96, made strong magnets' net moments 14% too large on average, and gave moments to 13 of 22 that have no magnetic order. Its competing phases and elements may have used any of our builds. Put on one zero, their energies agreed within 0.13 meV per atom in nine of ten, but about one magnetic run in fifty ended in another state."}, "notes": ["The moments are spins alone, and a site's is that within a sphere whose radius is about 0.4 of its atom's shortest bond.", "A label such as Fe1 counts that element's sites, in the structure's order.", "Moments that are too large can reverse the polarisation's sign, as they do in iron.", "r²SCAN puts the magnetic metals Cr, Fe and Co too low in energy beside many of their compounds, so one that has been made can seem unstable, most of all where that element is among its competing phases.", "In our tests r²SCAN made most magnetic metals' net moments too large, a few by over half. A weak moment can be several times too large, and even a large one may not be real."], "caution": "Some of these results are doubtful; see the notes after them.", "values": {"magnetic_order": "ferromagnetic", "kind_of_order_is_decided_in_this_method": true, "net_moment_μB_per_formula_unit": 46.05, "magnetisation_T": 1.3, "site_moments_μB": {"Fe1": 2.55, "Fe2": 2.43, "Fe3": 2.57, "Fe4": 2.67, "Fe5": 2.56, "Fe6": 2.66, "Fe7": 2.5, "Fe8": 2.66, "Fe9": 2.47, "Fe10": 2.62, "Ge1": -0.14, "Ge2": -0.1, "Ge3": -0.09, "Ge4": -0.08, "Ge5": -0.09, "Ge6": -0.1, "Ge7": -0.1}, "spin_polarisation_at_fermi_level_percent": -35, "list_of_orders": [{"order": "parallel spins", "energy_meV_per_magnetic_atom": 0}, {"order": "spins opposed in none of the Fe10–Fe9 pairs at 2.46 Å, none of the Fe3–Fe4 pairs at 2.50 Å, none of the Fe8–Fe9 pairs at 2.52 Å, all of the Fe1–Fe4 pairs at 2.55 Å and none of the Fe2–Fe3 pairs at 2.55 Å", "energy_meV_per_magnetic_atom": 40}, {"order": "spins opposed in none of the Fe10–Fe9 pairs at 2.46 Å, all of the Fe3–Fe4 pairs at 2.50 Å, none of the Fe8–Fe9 pairs at 2.52 Å, none of the Fe1–Fe4 pairs at 2.55 Å and all of the Fe2–Fe3 pairs at 2.55 Å", "energy_meV_per_magnetic_atom": 51}, {"order": "spins opposed in all of the Fe10–Fe9 pairs at 2.46 Å, none of the Fe3–Fe4 pairs at 2.50 Å, none of the Fe8–Fe9 pairs at 2.52 Å, none of the Fe1–Fe4 pairs at 2.55 Å and none of the Fe2–Fe3 pairs at 2.55 Å", "energy_meV_per_magnetic_atom": 68}]}, "structure": {"cell": {"a": 11.932, "b": 6.928, "c": 9.984, "beta": 90.96}, "sites": [["Fe", "2a", 0, 0, 0], ["Fe", "4c", -0.0045, 0.6567, 0.751], ["Fe", "4c", 0.0013, 0.3359, 0.6248], ["Fe", "4c", 0.0091, 0.3213, 0.875], ["Fe", "4c", 0.155, 0.8236, 0.8751], ["Fe", "4c", 0.1658, 0.8196, 0.1255], ["Fe", "4c", 0.1686, 0.1485, 0.7542], ["Fe", "4c", 0.166, 0.8233, 0.6252], ["Fe", "4c", 0.1722, 0.4931, 0.4832], ["Fe", "4c", 0.1703, 0.8129, 0.3751], ["Ge", "2a", 0, 0.638, 0], ["Ge", "2b", 0, 0.6827, 0.5], ["Ge", "4c", 0.0189, 0.0095, 0.2561], ["Ge", "4c", 0.1464, 0.1424, 0.4962], ["Ge", "4c", 0.1672, 0.4433, 0.2317], ["Ge", "4c", 0.1813, 0.1633, 0.0102], ["Ge", "4c", 0.181, 0.5028, 0.7469]], "relaxed_in": "r²SCAN", "starting_structure": "a guess, made by putting other elements into another crystal's structure, and relaxing or resizing it with learned potentials"}, "ground_state": {"method": "r²SCAN", "program": "dft", "energy_above_hull_meV_per_atom": 64}, "notes_on_the_results": {"notes": ["By their coarse meshes of k-points, the list's energies can be several meV off.", "The polarisation is averaged over about 0.1 eV, and is negative since it favours the minority spin.", "This is the lowest state found from 53 collinear starts. The list's distances and energies, per Fe, are from rougher runs with fewer k-points, on the structure relaxed from parallel spins. With the two compared states relaxed and with the full k-points, the best other state lies 32 meV per Fe higher. The list leaves out further states, from +51 up."]}}